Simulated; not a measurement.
{"material": "amorphous SiO₂/largely crystalline HfO₂ with an oxide layer of 75% Zr and 25% Nd", "family": "dipole layers between amorphous silica and largely crystalline hafnia", "design": {"dopant": "Zr", "codopant": "Nd", "share": 25}, "added_cations_1e14_per_cm2": {"Nd": 1.81, "Zr": 5.44}, "method": "Learned potentials made this structure. NEP89 quenched the two films, and PET-MAD relaxed them, and then, with every mass set to 25 u, melted the middle of the stack at 5000 K, held it at 3200 K for 4.5 ps, cooled it to 1400 K in 9 ps and then to 100 K, and relaxed it. r²SCAN in our DFT code at 500 eV (PAW, Γ point, dipole correction) then relaxed it for up to 12 steps, towards 0.12 eV/Å. Atoms tagged 0 stayed where the potentials put them, and those tagged 2 moved as one body. The undoped stacks' and crystalline oxides' values were calculated beforehand in our DFT code, with the same PAW files. A threshold shift is the vacuum step of a blank, which is the same stack with a layer of HfO₂, less this stack's. The learned potential is poor for open 4f shells, so it melted La in place of Nd, and only the DFT relaxation tells the two apart. There Nd is trivalent, with its 4f electrons held in the core, so their levels are left out of the gap.", "check_against_measurements": "This method missed its check: for six elements, differences between mean shifts were 0.32 V off, where 0.25 was allowed and predicting no change gives 0.44. That supports a large change's direction, and not its size. The other quantities are unchecked. No measured shift was compared for Nd. No measured shift was compared for Zr.", "limits": "There is no silicon channel, gate metal or fixed charge, and the layer was put at the interface by hand. The potentials have no explicit long-range electrostatics. PET-MAD's energies favour large dipoles more than r²SCAN's do, so it probably exaggerates differences between layers. The slab's free faces can set its gap. The melt's height is fixed by an assumed volume for each oxide, which the added thickness mostly repeats.", "note": "This is one small glass. Its step scatters from glass to glass by 0.6 to 1.2 V, depending on the layer, so only the mean of many is a prediction. A state's shares are as our DFT code divides it among the atoms, and another division would give other shares.", "caution": "Some of these results are doubtful; see the notes after them.", "zero_of_the_shifts": "The blank only adds HfO₂ to HfO₂, which should shift nothing, yet its vacuum step lies 0.26 ± 0.05 V from that of the stack with no layer, for an unknown cause. So the zero of these shifts is unsure by about that much, and those from the blank were mostly more negative than the measured ones. This layer's mean shift is negative from the blank and positive from the stack with no layer, so the calculation doesn't show which way it moves a threshold.", "threshold_shift_of_all_cells_V": {"mean": -0.208, "standard_error": 0.073, "cells": 128, "mean_from_the_stack_with_no_layer": 0.056}, "r2SCAN": {"vacuum_step_hafnia_less_silica_eV": -2.573, "slab_gap_eV": 3.475, "highest_filled_state_shares": {"O": 0.96, "Si": 0.03, "Hf": 0.0, "Zr": 0.0, "Nd": 0.01}, "lowest_empty_state_shares": {"O": 0.39, "Si": 0.0, "Hf": 0.6, "Zr": 0.0, "Nd": 0.0}, "threshold_shift_V": 1.073, "largest_force_left_eV_per_angstrom": 0.118, "dopants": {"Nd": {"effective_coordination_number": 6.08, "oxygen_bond_angstrom": 2.429, "share_of_its_oxygens_on_Si": 0.47, "share_of_its_oxygens_on_Hf": 0.67}, "Zr": {"effective_coordination_number": 4.41, "oxygen_bond_angstrom": 2.044, "share_of_its_oxygens_on_Si": 0.6, "share_of_its_oxygens_on_Hf": 0.36}}, "Si_O_Si_bridges": 39, "oxygens_on_one_Si": 18, "O_O_bonds": 0}, "structure_from_the_learned_potentials": {"cell_angstrom": [10.5, 10.5, 29.0], "elements": "O Si O O O O Si O O O Si O O O Si O O Si O Si O Si O O O Si O Si Si O Si Si O O O O Si O O O O O Si O O O O O Si Si Si Si O O O O O O O O Si O O Si Si Si O O Si O Si O O Hf O Hf Hf Hf Hf O Hf O Hf Hf O O Hf O Hf O Hf O Hf O O Hf O O O Hf O Hf O O O O O O O O O O Hf O O O O O O O O O O O Hf Hf Hf O Hf O O Hf O O O O Hf O Hf O Hf O O O O O Zr Zr O O O O Zr O O O O Zr O Zr O Nd O O Zr Nd O", "tags": "01010000100110100100010101110100001000111101111011010101101111101001001111221122122112121211222211111221222112212122211112221221111212111222212111111111111111111111111", "positions_angstrom": [[2.121, 7.28, 5.16], [6.877, 9.285, 9.647], [10.264, 1.556, 7.895], [5.76, 4.479, 18.107], [2.691, 8.242, 7.649], [8.355, 8.876, 6.715], [4.831, 10.38, 6.044], [0.05, 10.174, 5.934], [2.6, 2.11, 11.924], [6.27, 8.581, 8.282], [0.687, 0.964, 6.671], [1.372, 7.096, 9.785], [1.52, 2.485, 9.709], [10.127, 7.461, 5.531], [1.54, 6.149, 11.099], [0.096, 8.623, 7.947], [5.405, 4.219, 6.31], [5.73, 5.648, 10.145], [1.073, 3.748, 7.5], [0.381, 2.865, 8.654], [3.674, 9.359, 5.465], [9.366, 2.896, 10.947], [3.021, 3.514, 5.637], [5.97, 0.038, 10.154], [0.8, 4.905, 5.176], [2.698, 0.587, 11.283], [4.772, 6.627, 11.095], [7.288, 8.405, 16.407], [0.868, 6.426, 5.744], [5.63, 4.215, 10.866], [1.425, 3.586, 5.925], [3.498, 0.993, 8.266], [4.831, 1.484, 5.57], [4.603, 10.494, 7.636], [8.438, 9.593, 9.516], [6.742, 6.724, 6.553], [9.913, 8.779, 6.485], [4.023, 2.496, 7.868], [3.367, 0.68, 9.809], [2.212, 4.677, 10.883], [3.093, 2.191, 15.607], [8.03, 3.476, 11.566], [6.857, 8.356, 6.797], [6.31, 10.174, 12.937], [2.445, 6.974, 12.147], [9.705, 3.602, 9.49], [7.31, 6.106, 10.347], [1.055, 6.288, 7.362], [4.002, 6.718, 12.563], [7.771, 7.252, 11.434], [1.317, 7.613, 8.252], [2.209, 0.842, 15.297], [0.813, 2.128, 5.522], [9.307, 10.203, 12.924], [2.126, 0.716, 7.414], [3.992, 10.465, 12.124], [1.331, 10.244, 11.164], [6.137, 9.443, 5.8], [9.284, 1.321, 10.722], [9.271, 7.889, 11.51], [5.56, 0.379, 11.68], [0.188, 3.19, 11.885], [4.359, 5.464, 13.483], [5.452, 5.758, 6.923], [6.461, 3.372, 11.989], [3.242, 7.932, 6.132], [4.287, 6.706, 6.316], [9.311, 5.011, 14.544], [4.372, 2.923, 6.325], [5.309, 5.519, 8.53], [1.652, 3.179, 11.178], [7.732, 6.686, 12.994], [9.311, 1.941, 18.197], [7.749, 5.499, 18.15], [2.548, 3.362, 21.819], [4.299, 4.776, 22.305], [4.354, 6.049, 18.266], [9.735, 3.32, 19.587], [4.298, 10.024, 22.318], [6.053, 5.888, 22.024], [6.029, 8.588, 19.656], [9.547, 3.358, 21.823], [0.798, 4.774, 22.305], [2.634, 8.593, 19.655], [6.573, 1.564, 18.471], [2.548, 0.636, 22.022], [9.533, 8.676, 19.726], [4.297, 8.65, 23.79], [0.616, 0.562, 18.386], [7.794, 3.401, 23.778], [7.892, 0.643, 17.145], [6.063, 8.195, 15.378], [9.549, 2.108, 23.407], [2.548, 8.61, 21.835], [4.295, 3.404, 23.776], [0.799, 10.022, 22.318], [9.769, 4.613, 18.0], [0.779, 7.629, 19.873], [1.034, 2.193, 19.5], [0.761, 6.141, 18.567], [8.43, 9.404, 15.815], [7.8, 4.774, 22.308], [0.798, 6.208, 23.836], [7.745, 9.549, 20.248], [4.299, 0.965, 23.835], [6.046, 3.364, 21.821], [6.046, 8.612, 21.835], [0.795, 4.643, 20.144], [9.17, 6.876, 18.913], [0.799, 0.964, 23.837], [0.801, 3.403, 23.775], [4.067, 2.157, 19.252], [2.549, 7.355, 23.414], [4.321, 4.585, 20.192], [7.804, 6.208, 23.838], [9.548, 0.631, 22.027], [6.05, 0.636, 22.024], [0.18, 5.839, 11.901], [2.742, 6.554, 19.306], [6.066, 0.395, 15.943], [7.659, 4.221, 16.57], [9.55, 5.886, 22.02], [9.547, 8.608, 21.833], [4.298, 6.209, 23.834], [5.868, 3.154, 19.561], [7.797, 10.022, 22.32], [6.049, 2.112, 23.405], [8.94, 1.526, 15.564], [2.629, 3.47, 19.691], [6.285, 6.683, 19.187], [0.383, 8.17, 14.434], [2.549, 2.113, 23.404], [4.381, 9.726, 20.231], [2.547, 5.888, 22.02], [6.721, 8.395, 11.014], [0.671, 10.004, 20.196], [9.371, 3.544, 15.886], [7.799, 0.963, 23.84], [9.55, 7.354, 23.414], [0.799, 8.65, 23.79], [6.05, 7.357, 23.416], [4.372, 8.16, 18.355], [7.794, 8.648, 23.791], [3.895, 5.98, 16.281], [4.055, 7.992, 13.686], [6.466, 3.762, 13.536], [5.14, 9.685, 14.403], [9.804, 9.951, 10.986], [2.591, 4.451, 17.919], [9.476, 9.916, 18.126], [6.848, 9.224, 17.796], [1.362, 7.182, 16.975], [9.822, 6.588, 13.441], [7.712, 6.876, 16.647], [1.7, 5.67, 14.62], [3.32, 10.108, 15.447], [2.377, 10.042, 18.299], [2.592, 4.223, 15.812], [7.821, 4.146, 19.916], [10.03, 10.295, 14.63], [5.772, 1.938, 11.832], [4.489, 0.399, 17.65], [1.305, 0.624, 13.99], [1.0, 0.603, 16.399], [2.21, 7.406, 15.189], [6.344, 5.546, 14.735], [0.827, 3.571, 16.098]]}, "structure_after_r2SCAN": {"cell_angstrom": [10.5, 10.5, 29.0], "elements": "O Si O O O O Si O O O Si O O O Si O O Si O Si O Si O O O Si O Si Si O Si Si O O O O Si O O O O O Si O O O O O Si Si Si Si O O O O O O O O Si O O Si Si Si O O Si O Si O O Hf O Hf Hf Hf Hf O Hf O Hf Hf O O Hf O Hf O Hf O Hf O O Hf O O O Hf O Hf O O O O O O O O O O Hf O O O O O O O O O O O Hf Hf Hf O Hf O O Hf O O O O Hf O Hf O Hf O O O O O Zr Zr O O O O Zr O O O O Zr O Zr O Nd O O Zr Nd O", "tags": "01010000100110100100010101110100001000111101111011010101101111101001001111221122122112121211222211111221222112212122211112221221111212111222212111111111111111111111111", "positions_angstrom": [[2.121, 7.28, 5.16], [6.868, 9.348, 9.602], [10.264, 1.556, 7.895], [5.677, 4.476, 17.874], [2.691, 8.242, 7.649], [8.355, 8.876, 6.715], [4.831, 10.38, 6.044], [0.05, 10.174, 5.934], [2.596, 2.128, 11.917], [6.27, 8.581, 8.282], [0.687, 0.964, 6.671], [1.352, 7.105, 9.776], [1.507, 2.469, 9.714], [10.127, 7.461, 5.531], [1.489, 6.132, 11.06], [0.096, 8.623, 7.947], [5.405, 4.219, 6.31], [5.708, 5.734, 10.113], [1.073, 3.748, 7.5], [0.381, 2.865, 8.654], [3.674, 9.359, 5.465], [9.36, 2.926, 10.913], [3.021, 3.514, 5.637], [5.988, 0.126, 10.078], [0.8, 4.905, 5.176], [2.694, 0.607, 11.27], [4.717, 6.762, 10.973], [7.176, 8.431, 16.168], [0.868, 6.426, 5.744], [5.611, 4.357, 10.922], [1.425, 3.586, 5.925], [3.498, 0.993, 8.266], [4.831, 1.484, 5.57], [4.603, 10.494, 7.636], [8.427, 9.641, 9.441], [6.742, 6.724, 6.553], [9.913, 8.779, 6.485], [4.023, 2.496, 7.868], [3.392, 0.705, 9.815], [2.195, 4.678, 10.87], [3.036, 2.247, 15.381], [8.002, 3.493, 11.487], [6.857, 8.356, 6.797], [6.353, 10.308, 12.838], [2.382, 6.986, 12.098], [9.724, 3.645, 9.476], [7.284, 6.2, 10.278], [1.055, 6.288, 7.362], [3.965, 6.806, 12.443], [7.749, 7.326, 11.37], [1.317, 7.613, 8.252], [2.164, 0.889, 15.114], [0.813, 2.128, 5.522], [9.262, 10.229, 12.784], [2.126, 0.716, 7.414], [4.019, 10.517, 12.108], [1.351, 10.237, 11.115], [6.137, 9.443, 5.8], [9.307, 1.353, 10.663], [9.264, 7.924, 11.447], [5.569, 0.486, 11.59], [0.17, 3.197, 11.881], [4.371, 5.565, 13.348], [5.452, 5.758, 6.923], [6.448, 3.437, 11.966], [3.242, 7.932, 6.132], [4.287, 6.706, 6.316], [9.255, 5.11, 14.431], [4.372, 2.923, 6.325], [5.309, 5.519, 8.53], [1.635, 3.181, 11.17], [7.674, 6.755, 12.918], [9.197, 1.916, 18.014], [7.67, 5.506, 17.927], [2.459, 3.315, 21.559], [4.209, 4.73, 22.045], [4.275, 6.046, 18.041], [9.649, 3.325, 19.332], [4.209, 9.977, 22.058], [5.963, 5.842, 21.765], [5.949, 8.576, 19.412], [9.458, 3.312, 21.563], [0.709, 4.727, 22.045], [2.552, 8.585, 19.384], [6.474, 1.535, 18.269], [2.459, 0.59, 21.762], [9.456, 8.661, 19.452], [4.208, 8.603, 23.53], [0.527, 0.566, 18.16], [7.705, 3.354, 23.518], [7.791, 0.658, 16.908], [5.967, 8.233, 15.127], [9.46, 2.061, 23.147], [2.458, 8.563, 21.575], [4.205, 3.358, 23.516], [0.71, 9.975, 22.058], [9.701, 4.594, 17.744], [0.706, 7.631, 19.591], [0.945, 2.202, 19.252], [0.721, 6.128, 18.303], [8.335, 9.413, 15.601], [7.711, 4.727, 22.048], [0.708, 6.161, 23.576], [7.667, 9.524, 19.998], [4.21, 0.918, 23.575], [5.956, 3.317, 21.561], [5.956, 8.565, 21.575], [0.712, 4.646, 19.901], [9.108, 6.861, 18.646], [0.71, 0.917, 23.577], [0.712, 3.356, 23.516], [3.956, 2.172, 18.898], [2.459, 7.308, 23.154], [4.227, 4.55, 19.949], [7.714, 6.161, 23.579], [9.459, 0.584, 21.767], [5.961, 0.59, 21.765], [0.115, 5.823, 11.822], [2.69, 6.548, 19.126], [5.982, 0.432, 15.745], [7.576, 4.244, 16.366], [9.46, 5.84, 21.761], [9.457, 8.561, 21.574], [4.209, 6.162, 23.574], [5.776, 3.136, 19.292], [7.708, 9.975, 22.06], [5.959, 2.065, 23.146], [8.868, 1.54, 15.374], [2.539, 3.461, 19.421], [6.198, 6.679, 18.969], [0.358, 8.236, 14.304], [2.46, 2.066, 23.144], [4.306, 9.734, 19.964], [2.458, 5.842, 21.76], [6.714, 8.491, 10.99], [0.568, 9.995, 19.956], [9.295, 3.579, 15.666], [7.709, 0.916, 23.58], [9.461, 7.308, 23.154], [0.709, 8.603, 23.53], [5.961, 7.31, 23.156], [4.286, 8.164, 18.103], [7.704, 8.602, 23.532], [3.903, 5.952, 16.068], [3.948, 8.088, 13.55], [6.522, 3.748, 13.526], [5.079, 9.793, 14.207], [9.817, 9.979, 10.868], [2.459, 4.51, 17.692], [9.412, 9.898, 17.862], [6.732, 9.235, 17.565], [1.397, 7.222, 16.788], [9.783, 6.666, 13.334], [7.564, 6.893, 16.438], [1.638, 5.729, 14.438], [3.264, 10.161, 15.326], [2.289, 10.058, 18.069], [2.521, 4.261, 15.576], [7.73, 4.148, 19.688], [9.992, 10.323, 14.476], [5.683, 2.049, 11.73], [4.422, 0.343, 17.474], [1.284, 0.608, 13.803], [0.938, 0.701, 16.201], [2.193, 7.47, 14.961], [6.291, 5.608, 14.607], [0.754, 3.592, 15.844]]}, "notes_on_the_results": {"known_limit": "Where our DFT code holds a lanthanide's 4f shell in the core, it uses pslibrary's PAW files with an added f projector. That projector was set by agreement with VASP, so a repeat in VASP isn't wholly independent. "}, "run_times": ["melt and quench of 2 cells with the learned potential PET-MAD, 64 runs (167 atoms): 2,151 to 5,577 s each on 4 vCPUs (AMD EPYC, Intel Xeon).", "r²SCAN relaxation in our DFT code, 128 runs (167 atoms): 138 to 775 s each on 16 vCPUs (AMD EPYC, Intel Xeon).", "HSE06 single point in our DFT code, 4 runs (167 atoms): 468 to 963 s each on 16 vCPUs (AMD EPYC, Intel Xeon)."]}